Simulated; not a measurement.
{"formula": "YNi2GeP", "space_group": "I4mm", "property": "Bader charges", "method": {"name": "r²SCAN, with Bader's analysis of the density", "program": "our DFT code", "known_error": "In our tests on over 100 crystals, our DFT code's and VASP's mean charges of an element differed by 0.01 e in the median, and by about 0.3 e at most, in perchlorates, where our DFT code's match a calculation with all the electrons."}, "notes": ["A Bader charge is not an oxidation state: in a salt it's usually smaller, and in an alloy it also counts how the atoms share the space.", "Our own script averages the atoms' charges, and gives any maximum of the density on a bond between two like atoms of a non-metal or metalloid to those atoms.", "Electrons between the atoms, as in an electride, count as an atom's unless the density has a maximum there."], "values": {"mean_charges_e": {"Y": 1.73, "Ni": -0.19, "Ge": -0.41, "P": -0.92}, "mean_basin_volumes_Å3": {"Y": 14.5, "Ni": 12.6, "Ge": 17.2, "P": 17.4}}, "structure": {"cell": {"a": 3.931, "c": 9.623}, "sites": [["Y", "2a", 0, 0, 0], ["Ni", "4b", 0, 0.5, 0.2409], ["Ge", "2a", 0, 0, 0.3738], ["P", "2a", 0, 0, 0.6272]], "relaxed_in": "r²SCAN", "starting_structure": "a calculated one from the Open Quantum Materials Database"}, "ground_state": {"method": "r²SCAN", "program": "our DFT code", "energy_above_hull_meV_per_atom": 4, "magnetic_order": "none"}, "run_times": {"this_property": ["Our DFT code, r²SCAN single point with Bader charges (5 atoms, 1,125 k-points): 19 s on 4 vCPUs (AMD EPYC)."]}}